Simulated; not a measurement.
{"material": "amorphous SiO₂/largely crystalline HfO₂ with an oxide layer of 50% Nb and 50% Ti", "family": "dipole layers between amorphous silica and largely crystalline hafnia", "design": {"dopant": "Nb", "codopant": "Ti", "share": 50}, "added_cations_1e14_per_cm2": {"Nb": 3.63, "Ti": 3.63}, "method": "Learned potentials made this structure. NEP89 quenched the two films, and PET-MAD relaxed them, and then, with every mass set to 25 u, melted the middle of the stack at 5000 K, held it at 3200 K for 4.5 ps, cooled it to 1400 K in 9 ps and then to 100 K, and relaxed it. r²SCAN at 500 eV (PAW, Γ point, dipole correction) then relaxed it for up to 12 steps, towards 0.12 eV/Å. Atoms tagged 0 stayed where the potentials put them, and those tagged 2 moved as one body. The undoped stacks' and crystalline oxides' values were calculated beforehand in the DFT code, with the same PAW files. A threshold shift is the vacuum step of a blank, which is the same stack with a layer of HfO₂, less this stack's.", "check_against_measurements": "This method missed its check: for six elements, differences between mean shifts were 0.32 V off, where 0.25 was allowed and predicting no change gives 0.44. That supports a large change's direction, and not its size. The other quantities are unchecked. No measured shift was compared for Nb. Measured with Ti alone, in other stacks: about +0.25 V for 1 nm of its oxide (Maeng et al., Applied Physics Letters 96, 082905, 2010).", "limits": "There is no silicon channel, gate metal or fixed charge, and the layer was put at the interface by hand. The potentials have no explicit long-range electrostatics. PET-MAD's energies favour large dipoles more than r²SCAN's do, so it probably exaggerates differences between layers. The slab's free faces can set its gap. The melt's height is fixed by an assumed volume for each oxide, which the added thickness mostly repeats.", "note": "This is one small glass. Its step scatters from glass to glass by 0.6 to 1.2 V, depending on the layer, so only the mean of many is a prediction. A state's shares are as the DFT code divides it among the atoms, and another division would give other shares.", "zero_of_the_shifts": "The blank only adds HfO₂ to HfO₂, which should shift nothing, yet its vacuum step lies 0.26 ± 0.05 V from that of the stack with no layer, for an unknown cause. So the zero of these shifts is unsure by about that much, and those from the blank were mostly more negative than the measured ones. This layer's mean shift is negative from the blank and positive from the stack with no layer, so the calculation doesn't show which way it moves a threshold.", "threshold_shift_of_all_cells_V": {"mean": -0.101, "standard_error": 0.06, "cells": 127, "mean_from_the_stack_with_no_layer": 0.162}, "r2SCAN": {"vacuum_step_hafnia_less_silica_eV": -1.325, "slab_gap_eV": 3.601, "highest_filled_state_shares": {"Si": 0.0, "O": 0.95, "Hf": 0.05, "Nb": 0.0, "Ti": 0.0}, "lowest_empty_state_shares": {"Si": 0.01, "O": 0.29, "Hf": 0.03, "Nb": 0.56, "Ti": 0.1}, "threshold_shift_V": -0.203, "largest_force_left_eV_per_angstrom": 0.079, "dopants": {"Nb": {"effective_coordination_number": 5.04, "oxygen_bond_angstrom": 1.947, "share_of_its_oxygens_on_Si": 0.26, "share_of_its_oxygens_on_Hf": 0.47}, "Ti": {"effective_coordination_number": 4.13, "oxygen_bond_angstrom": 1.833, "share_of_its_oxygens_on_Si": 0.44, "share_of_its_oxygens_on_Hf": 0.39}}, "Si_O_Si_bridges": 41, "oxygens_on_one_Si": 14, "O_O_bonds": 0}, "structure_from_the_learned_potentials": {"cell_angstrom": [10.5, 10.5, 29.0], "elements": "Si O O O O O O O O O Si O Si O O Si Si Si O O O O Si O O O O O Si O O Si O O O Si Si O O O O O O O O Si O Si O O Si Si Si O Si Si Si Si O O Si O O Si O O O Si O O Si O O O Hf Hf Hf O O Hf Hf O O O O Hf O O O Hf O O Hf O O O Hf O O Hf Hf Hf O Hf O O O O Hf O Hf O O O Hf Hf O O O O Hf O Hf O Hf O O O O Hf O O O O O O O Hf O O O O Hf Hf Nb O O O O Ti O Nb Ti O O O O O O Ti O Ti Nb O O O O Nb O O", "tags": "10111111100010110000100100100100111111000100100010111111100011001100011121121111111122221112121212122121122122222111212221212212122211211121122211111111111111111111111111", "positions_angstrom": [[5.955, 3.398, 12.867], [1.604, 3.578, 8.437], [8.669, 1.512, 9.833], [0.438, 3.402, 10.846], [8.176, 5.667, 12.137], [8.043, 9.55, 9.456], [7.288, 0.183, 11.678], [4.935, 4.341, 12.067], [5.465, 9.297, 10.318], [5.848, 6.997, 8.8], [1.526, 3.075, 6.904], [8.261, 9.441, 5.173], [8.022, 1.596, 11.37], [1.726, 1.472, 6.839], [10.004, 7.326, 11.478], [0.536, 8.522, 11.784], [8.939, 3.014, 5.819], [4.393, 4.19, 6.846], [9.164, 0.213, 7.296], [5.529, 4.785, 5.787], [2.968, 10.019, 10.004], [5.599, 0.946, 6.001], [9.341, 0.075, 5.678], [9.151, 7.655, 14.326], [7.541, 5.536, 7.357], [2.897, 3.779, 6.24], [3.909, 6.6, 13.623], [0.413, 10.182, 5.416], [8.28, 0.438, 8.616], [4.834, 9.036, 14.295], [4.138, 5.215, 8.079], [7.196, 8.347, 5.805], [3.879, 5.86, 10.459], [7.438, 8.067, 11.511], [1.236, 1.234, 9.477], [9.89, 9.117, 14.576], [1.513, 10.126, 9.307], [2.691, 3.756, 15.464], [1.435, 9.415, 7.656], [3.192, 10.084, 5.768], [8.231, 4.339, 5.116], [0.06, 9.395, 13.093], [5.116, 2.912, 7.542], [6.744, 0.899, 8.331], [8.369, 6.608, 9.546], [7.1, 5.345, 5.797], [7.702, 2.66, 6.842], [7.386, 6.855, 8.301], [3.564, 7.83, 8.889], [7.171, 6.848, 5.117], [3.531, 4.542, 11.326], [4.358, 6.442, 9.058], [1.56, 2.8, 9.86], [6.88, 2.712, 11.722], [4.203, 9.264, 9.329], [8.492, 6.891, 11.134], [7.024, 9.408, 10.732], [1.708, 10.411, 6.4], [7.702, 8.119, 7.334], [9.097, 1.572, 5.027], [4.993, 10.166, 15.446], [2.322, 5.079, 12.296], [4.488, 10.1, 7.997], [6.295, 1.896, 7.14], [0.557, 9.364, 10.38], [1.088, 2.766, 13.733], [5.653, 8.899, 5.823], [4.717, 10.113, 6.388], [10.487, 3.394, 6.33], [3.0, 3.204, 10.565], [2.368, 6.512, 13.072], [9.866, 4.574, 13.918], [4.687, 5.923, 23.973], [3.679, 5.941, 20.12], [6.788, 4.156, 16.164], [6.126, 9.426, 22.446], [0.019, 2.452, 18.529], [8.984, 2.326, 19.957], [4.916, 2.428, 13.685], [7.837, 0.668, 19.781], [2.541, 7.633, 19.862], [1.399, 6.401, 14.357], [6.431, 2.405, 20.234], [1.14, 6.008, 20.276], [2.245, 5.925, 23.921], [0.875, 2.425, 22.441], [9.938, 9.425, 23.972], [5.011, 0.676, 22.155], [5.46, 5.892, 16.471], [5.154, 2.397, 18.608], [1.128, 9.348, 20.242], [10.26, 7.675, 22.158], [5.19, 5.94, 18.622], [5.012, 7.674, 22.159], [3.174, 7.329, 16.053], [10.261, 4.176, 22.157], [10.44, 9.404, 18.554], [2.245, 2.425, 23.914], [6.364, 0.486, 15.373], [8.791, 4.173, 23.55], [6.128, 2.425, 22.451], [7.89, 4.149, 19.853], [9.938, 5.924, 23.972], [7.913, 7.653, 19.85], [1.206, 0.644, 18.35], [5.011, 4.174, 22.158], [2.287, 0.672, 21.959], [6.429, 5.855, 20.274], [0.876, 5.926, 22.446], [2.245, 9.428, 23.919], [3.539, 4.172, 23.547], [7.496, 2.428, 23.928], [7.539, 4.17, 21.966], [6.361, 9.552, 20.248], [2.651, 4.149, 19.896], [10.432, 5.848, 18.607], [7.539, 0.68, 21.966], [0.199, 2.808, 16.428], [7.538, 7.674, 21.965], [4.686, 9.424, 23.97], [3.539, 0.673, 23.544], [5.156, 2.807, 16.479], [6.125, 5.924, 22.448], [6.642, 0.69, 18.12], [3.54, 7.673, 23.548], [7.496, 9.428, 23.919], [5.142, 9.127, 16.706], [2.289, 4.176, 21.96], [8.966, 9.466, 20.018], [8.79, 7.674, 23.549], [9.939, 2.423, 23.97], [10.26, 0.674, 22.154], [9.343, 7.647, 18.316], [9.203, 1.921, 12.42], [4.686, 2.422, 23.973], [1.169, 2.361, 20.304], [3.682, 9.392, 20.116], [2.558, 0.656, 19.846], [7.496, 5.926, 23.921], [8.959, 10.265, 15.207], [1.292, 4.122, 18.483], [2.288, 7.674, 21.964], [0.876, 9.425, 22.445], [8.792, 0.674, 23.549], [4.862, 7.278, 15.081], [8.949, 5.907, 20.113], [7.959, 2.498, 16.255], [1.341, 7.678, 18.143], [1.954, 7.793, 12.155], [7.866, 0.764, 16.388], [9.297, 4.177, 18.357], [8.236, 6.042, 14.094], [10.373, 3.288, 12.591], [9.185, 0.536, 17.994], [4.119, 4.177, 18.456], [0.496, 8.82, 15.772], [6.568, 6.877, 14.263], [4.066, 7.691, 18.469], [3.688, 0.644, 15.489], [3.945, 2.417, 15.194], [3.694, 2.359, 20.071], [1.422, 7.245, 16.091], [0.817, 4.038, 15.297], [8.263, 5.435, 15.861], [4.148, 0.568, 18.404], [6.614, 4.175, 18.255], [0.499, 5.663, 16.547], [5.114, 9.316, 18.691], [6.783, 4.177, 14.052], [6.496, 7.75, 18.476]]}, "structure_after_r2SCAN": {"cell_angstrom": [10.5, 10.5, 29.0], "elements": "Si O O O O O O O O O Si O Si O O Si Si Si O O O O Si O O O O O Si O O Si O O O Si Si O O O O O O O O Si O Si O O Si Si Si O Si Si Si Si O O Si O O Si O O O Si O O Si O O O Hf Hf Hf O O Hf Hf O O O O Hf O O O Hf O O Hf O O O Hf O O Hf Hf Hf O Hf O O O O Hf O Hf O O O Hf Hf O O O O Hf O Hf O Hf O O O O Hf O O O O O O O Hf O O O O Hf Hf Nb O O O O Ti O Nb Ti O O O O O O Ti O Ti Nb O O O O Nb O O", "tags": "10111111100010110000100100100100111111000100100010111111100011001100011121121111111122221112121212122121122122222111212221212212122211211121122211111111111111111111111111", "positions_angstrom": [[5.996, 3.149, 12.722], [1.604, 3.578, 8.437], [8.736, 1.474, 9.802], [0.404, 3.35, 10.754], [8.315, 5.534, 12.063], [8.044, 9.532, 9.435], [7.328, 0.113, 11.666], [4.866, 4.098, 12.115], [5.491, 9.256, 10.325], [5.848, 6.997, 8.8], [1.526, 3.075, 6.904], [8.261, 9.441, 5.173], [8.048, 1.516, 11.3], [1.726, 1.472, 6.839], [10.089, 7.227, 11.41], [0.67, 8.381, 11.692], [8.939, 3.014, 5.819], [4.393, 4.19, 6.846], [9.164, 0.213, 7.296], [5.529, 4.785, 5.787], [2.987, 10.04, 9.99], [5.599, 0.946, 6.001], [9.341, 0.075, 5.678], [9.284, 7.393, 14.282], [7.541, 5.536, 7.357], [2.897, 3.779, 6.24], [3.977, 6.346, 13.451], [0.413, 10.182, 5.416], [8.28, 0.438, 8.616], [4.948, 8.643, 14.042], [4.138, 5.215, 8.079], [7.196, 8.347, 5.805], [4.011, 5.724, 10.478], [7.508, 7.993, 11.495], [1.2, 1.185, 9.431], [10.077, 8.82, 14.533], [1.529, 10.09, 9.284], [2.849, 3.301, 15.273], [1.435, 9.415, 7.656], [3.192, 10.084, 5.768], [8.231, 4.339, 5.116], [0.316, 9.141, 13.107], [5.116, 2.912, 7.542], [6.744, 0.899, 8.331], [8.391, 6.575, 9.518], [7.1, 5.345, 5.797], [7.702, 2.66, 6.842], [7.386, 6.855, 8.301], [3.568, 7.8, 8.979], [7.171, 6.848, 5.117], [3.546, 4.392, 11.272], [4.377, 6.413, 9.086], [1.549, 2.733, 9.81], [6.89, 2.64, 11.474], [4.221, 9.257, 9.342], [8.563, 6.818, 11.107], [7.058, 9.338, 10.725], [1.708, 10.411, 6.4], [7.702, 8.119, 7.334], [9.097, 1.572, 5.027], [5.133, 9.724, 15.219], [2.295, 4.944, 12.176], [4.488, 10.1, 7.997], [6.295, 1.896, 7.14], [0.593, 9.306, 10.352], [1.157, 2.451, 13.512], [5.653, 8.899, 5.823], [4.717, 10.113, 6.388], [10.487, 3.394, 6.33], [3.004, 3.066, 10.506], [2.452, 6.413, 12.871], [10.035, 4.343, 13.887], [4.846, 5.374, 23.718], [3.824, 5.411, 19.876], [6.911, 3.742, 15.954], [6.285, 8.877, 22.191], [0.15, 1.889, 18.307], [9.136, 1.801, 19.75], [5.11, 2.007, 13.489], [8.001, 0.138, 19.544], [2.684, 7.104, 19.624], [1.415, 6.503, 14.095], [6.58, 1.874, 19.991], [1.296, 5.44, 20.02], [2.404, 5.376, 23.666], [1.035, 1.876, 22.186], [10.097, 8.875, 23.717], [5.17, 0.126, 21.9], [5.541, 5.416, 16.267], [5.301, 1.872, 18.376], [1.287, 8.812, 19.978], [10.419, 7.126, 21.903], [5.319, 5.41, 18.398], [5.171, 7.124, 21.904], [3.267, 6.868, 15.899], [10.42, 3.626, 21.902], [10.597, 8.873, 18.245], [2.404, 1.876, 23.659], [6.497, 0.044, 15.191], [8.951, 3.624, 23.295], [6.288, 1.875, 22.196], [8.042, 3.618, 19.608], [10.097, 5.375, 23.717], [8.073, 7.113, 19.581], [1.366, 0.102, 18.104], [5.17, 3.624, 21.903], [2.446, 0.123, 21.704], [6.592, 5.332, 20.029], [1.036, 5.376, 22.191], [2.405, 8.879, 23.664], [3.698, 3.623, 23.292], [7.656, 1.878, 23.673], [7.698, 3.621, 21.71], [6.512, 9.025, 19.997], [2.781, 3.615, 19.63], [10.575, 5.304, 18.362], [7.698, 0.131, 21.711], [0.351, 2.161, 16.2], [7.697, 7.125, 21.71], [4.846, 8.874, 23.715], [3.698, 0.124, 23.289], [5.306, 2.335, 16.259], [6.285, 5.374, 22.193], [6.795, 0.202, 17.891], [3.7, 7.124, 23.293], [7.655, 8.879, 23.664], [5.266, 8.61, 16.434], [2.448, 3.627, 21.705], [9.115, 8.927, 19.725], [8.95, 7.125, 23.294], [10.099, 1.874, 23.715], [10.419, 0.125, 21.899], [9.48, 7.089, 18.054], [9.168, 1.843, 12.406], [4.846, 1.873, 23.718], [1.325, 1.825, 20.048], [3.853, 8.858, 19.9], [2.712, 0.112, 19.594], [7.656, 5.376, 23.666], [9.122, 10.001, 15.016], [1.436, 3.573, 18.192], [2.448, 7.125, 21.709], [1.035, 8.876, 22.19], [8.951, 0.125, 23.294], [4.969, 6.915, 14.936], [9.112, 5.365, 19.864], [8.097, 2.106, 16.043], [1.473, 7.141, 17.944], [2.123, 7.651, 11.869], [7.996, 0.377, 16.202], [9.444, 3.63, 18.108], [8.392, 5.775, 14.035], [10.402, 3.146, 12.49], [9.333, 0.072, 17.776], [4.252, 3.646, 18.22], [0.532, 8.514, 15.87], [6.702, 6.558, 14.184], [4.202, 7.179, 18.229], [3.822, 0.195, 15.285], [4.108, 1.959, 14.981], [3.84, 1.82, 19.819], [1.524, 6.853, 15.907], [0.976, 3.485, 15.198], [8.353, 5.082, 15.775], [4.3, 0.022, 18.157], [6.742, 3.674, 18.036], [0.704, 5.183, 16.272], [5.256, 8.779, 18.473], [6.89, 3.874, 13.883], [6.632, 7.235, 18.226]]}, "run_times": ["melt and quench of 2 cells with the learned potential PET-MAD, 64 runs (170 atoms): 3,146 to 6,176 s each on 4 vCPUs (AMD EPYC, Intel Xeon).", "r²SCAN relaxation, 128 runs (170 atoms): 121 to 944 s each on 16 vCPUs (AMD EPYC, Intel Xeon).", "HSE06 single point, 4 runs (170 atoms): 525 to 1,645 s each on 16 vCPUs (AMD EPYC, Intel Xeon)."]}